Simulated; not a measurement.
{"material": "amorphous Si₈₁Al₁₉ oxynitride with 50% N", "family": "silicate glasses and oxynitrides", "design": {"base": "Si", "second": "Al", "second_percent": 19, "third": null, "third_percent": 0, "fourth": null, "fourth_percent": 0, "nitrogen": 50}, "nominal_atomic_percent": {"Al": 7.53, "N": 30.19, "O": 30.19, "Si": 32.09}, "method": "One cell of this glass, which learned potentials quenched from the melt and DFT then relaxed. One cell's values scatter about the glass's. Springs kept the hot anions from pairing. So fast a quench leaves more disorder than a real glass has, and the composition may really crystallise or unmix. VASP then calculated the cells in r²SCAN+rVV10 at one k-point, without spin. A cell counts as relaxed if no force is over 0.15 eV/Å. A learned potential proposes how the ions follow a strain or a field, and directions in which it slides are pinned. That can leave one cell's modulus a fifth too high. The moduli are Voigt's averages, an upper bound. Neighbours are counted within 1.32 times the cation's usual distance to its three nearest anions, and their means are over the cations. The mean bond length averages each kind of bond's median. The formation energy is from the elements' crystals and molecules, whose runs had their own cutoff and k-meshes, with no correction. The electrons' responses are plain r²SCAN's. The spectrum is of independent electrons on a finer mesh, with the empty bands raised by HSE06's shift. Tauc's line is fitted where α is 30,000 to 200,000 per cm, and no gap is given where it ends well below the cells' lowest transitions. The index is at 633 nm, from ε∞ in a finite field, with that spectrum's dispersion.", "check_against_measurements": {"summary": "Against measurements on dense films and bulk glasses of oxides and oxynitrides, this method's mean error, and its root-mean-square error in a change, were: density 1% low and 5% (45 cases); Young's modulus 18% low and 21% (29 cases); index 1% high and 3% (34 cases); dielectric constant κ 3% low and 37% (76 cases); Tauc gap 13% low and 23% (31 cases, and 1 with no value). Over amorphous materials of all sorts, they were 1% high and 2% for 50 bond lengths, and 1% high and 13% for 53 coordination numbers. No formation energy or thermal conductivity was compared.", "properties": {"density": {"bar": "met", "least_change_taken_as_resolved": "12%"}, "Young's modulus": {"bar": "missed, with an error in a change of 21% (23% among films), against a bar of 11% and 64% for predicting no change", "least_change_taken_as_resolved": "26%"}, "refractive index": {"bar": "missed, with an error in a change of 4.1% among films, against a bar of 3.5% and 19% for predicting no change", "least_change_taken_as_resolved": "7%"}, "dielectric constant κ": {"bar": "missed, with an error in a change of 37% (45% among films), against a bar of 15% and 90% for predicting no change", "least_change_taken_as_resolved": "45%"}, "Tauc gap": {"bar": "missed, with an error in a change of 23%, against a bar of 9% and 39% for predicting no change", "least_change_taken_as_resolved": "26%"}, "mean bond length": {"bar": "missed, with an error in a change of 2.7% among films, against a bar of 2% and 22% for predicting no change", "least_change_taken_as_resolved": "4%"}, "mean coordination number": {"bar": "missed, with an error in a change of 13% (15% among films), against a bar of 10% and 69% for predicting no change", "least_change_taken_as_resolved": "17%"}}}, "atoms_in_the_cell": {"Al": 8, "N": 30, "O": 29, "Si": 31}, "density_g_per_cm3": 2.891, "youngs_modulus_gpa": 184.622, "mean_coordination": 4.026, "mean_bond_length_angstrom": 1.719, "formation_energy_ev_per_atom": -1.969, "bulk_modulus_gpa": 130.823, "shear_modulus_gpa": 72.985, "failures": [], "structure_from_the_learned_potential": {"cubic_cell_side_angstrom": 10.452, "positions_angstrom": {"Al": [[1.785, 1.536, 3.285], [8.713, 9.881, 10.116], [6.935, 0.749, 8.128], [1.204, 3.921, 0.591], [6.411, 2.485, 5.625], [2.033, 7.494, 2.739], [9.092, 2.724, 0.633], [5.094, 7.892, 3.47]], "N": [[4.25, 4.242, 3.342], [3.08, 3.847, 0.851], [9.979, 2.362, 4.47], [5.056, 4.767, 7.163], [2.608, 7.389, 1.021], [5.569, 7.308, 1.582], [0.648, 5.585, 10.316], [1.734, 10.214, 9.897], [5.534, 2.474, 1.612], [6.458, 10.255, 2.129], [4.911, 2.049, 6.701], [2.589, 4.067, 8.342], [8.181, 6.095, 5.791], [9.194, 0.829, 6.144], [6.387, 0.758, 9.931], [8.5, 8.52, 6.552], [7.094, 1.544, 4.211], [4.524, 9.095, 10.346], [7.19, 2.543, 7.585], [10.337, 3.463, 1.712], [5.102, 3.353, 9.452], [1.729, 7.694, 8.734], [6.15, 10.038, 6.904], [1.415, 0.04, 4.304], [6.628, 4.306, 5.141], [9.979, 3.398, 7.407], [9.045, 10.178, 3.522], [1.038, 2.468, 9.847], [0.854, 0.709, 1.927], [8.807, 3.993, 9.772]], "O": [[1.346, 1.928, 6.914], [8.426, 10.339, 8.449], [0.355, 6.921, 6.406], [0.568, 8.385, 2.802], [9.554, 4.894, 3.881], [8.018, 7.977, 2.463], [3.853, 1.19, 10.405], [6.538, 8.759, 4.432], [0.288, 9.581, 7.68], [8.039, 2.096, 1.835], [3.395, 1.782, 2.836], [8.262, 6.351, 0.408], [3.694, 10.409, 8.025], [3.378, 8.534, 3.604], [9.303, 6.497, 8.42], [2.762, 4.234, 5.633], [7.408, 4.97, 7.866], [9.993, 8.739, 10.105], [7.071, 5.439, 3.073], [3.968, 10.387, 5.325], [7.296, 8.772, 0.111], [5.033, 6.45, 4.398], [2.254, 8.621, 6.074], [2.999, 6.4, 6.882], [6.086, 7.231, 6.742], [9.542, 0.942, 0.05], [2.096, 6.018, 3.638], [3.701, 6.043, 9.802], [1.589, 3.477, 3.619]], "Si": [[0.796, 9.04, 9.142], [10.361, 3.606, 3.332], [6.562, 5.607, 6.613], [8.422, 3.693, 8.146], [10.307, 2.174, 6.214], [7.284, 7.35, 1.167], [6.016, 9.829, 0.451], [3.656, 4.266, 9.758], [0.321, 9.948, 3.051], [6.791, 8.611, 6.238], [1.162, 2.98, 8.226], [5.525, 3.237, 7.806], [4.217, 7.508, 0.526], [1.784, 7.412, 7.013], [9.233, 6.938, 6.818], [1.95, 6.635, 10.074], [7.582, 9.363, 3.178], [0.795, 0.991, 0.252], [8.759, 1.123, 4.482], [5.637, 5.059, 3.863], [4.616, 0.376, 6.739], [9.39, 5.638, 9.845], [5.296, 1.982, 10.449], [2.681, 9.546, 4.844], [3.378, 4.856, 6.988], [6.707, 1.546, 2.492], [2.722, 4.632, 4.081], [9.282, 9.909, 7.097], [4.008, 3.069, 2.112], [8.067, 5.177, 4.415], [3.413, 10.296, 9.618]]}}, "structure_relaxed_by_dft": {"cubic_cell_side_angstrom": 10.422, "positions_angstrom": {"Al": [[1.795, 1.522, 3.264], [8.681, 9.851, 10.093], [6.91, 0.746, 8.103], [1.197, 3.905, 0.574], [6.399, 2.472, 5.619], [2.006, 7.47, 2.737], [9.049, 2.71, 0.647], [5.062, 7.867, 3.458]], "N": [[4.228, 4.23, 3.334], [3.071, 3.846, 0.846], [9.911, 2.387, 4.464], [5.052, 4.754, 7.135], [2.592, 7.366, 1.025], [5.538, 7.285, 1.589], [0.642, 5.562, 10.281], [1.732, 10.186, 9.87], [5.527, 2.482, 1.612], [6.428, 10.221, 2.129], [4.893, 2.041, 6.697], [2.595, 4.066, 8.319], [8.165, 6.062, 5.778], [9.178, 0.828, 6.126], [6.383, 0.756, 9.911], [8.481, 8.494, 6.511], [7.047, 1.511, 4.218], [4.507, 9.064, 10.304], [7.178, 2.535, 7.553], [10.315, 3.448, 1.701], [5.11, 3.365, 9.435], [1.73, 7.67, 8.705], [6.136, 10.016, 6.873], [1.4, 0.053, 4.3], [6.616, 4.288, 5.114], [9.961, 3.391, 7.386], [9.015, 10.152, 3.518], [1.051, 2.452, 9.803], [0.849, 0.701, 1.919], [8.78, 3.969, 9.75]], "O": [[1.358, 1.922, 6.879], [8.395, 10.298, 8.426], [0.368, 6.888, 6.376], [0.54, 8.354, 2.811], [9.539, 4.908, 3.851], [7.994, 7.946, 2.464], [3.853, 1.199, 10.358], [6.506, 8.73, 4.42], [0.288, 9.55, 7.656], [8.026, 2.085, 1.873], [3.404, 1.757, 2.817], [8.233, 6.327, 0.408], [3.676, 10.361, 7.988], [3.353, 8.509, 3.589], [9.28, 6.484, 8.395], [2.746, 4.221, 5.623], [7.388, 4.958, 7.856], [9.965, 8.713, 10.09], [7.047, 5.415, 3.038], [3.97, 10.363, 5.285], [7.271, 8.742, 0.119], [5.022, 6.43, 4.392], [2.257, 8.612, 6.058], [3.01, 6.396, 6.85], [6.071, 7.208, 6.723], [9.502, 0.951, 0.049], [2.063, 5.991, 3.627], [3.718, 6.038, 9.777], [1.587, 3.436, 3.611]], "Si": [[0.795, 9.015, 9.12], [10.327, 3.601, 3.316], [6.551, 5.592, 6.591], [8.403, 3.687, 8.124], [10.284, 2.173, 6.188], [7.251, 7.311, 1.178], [5.986, 9.797, 0.461], [3.661, 4.27, 9.733], [0.313, 9.923, 3.048], [6.77, 8.587, 6.214], [1.177, 2.973, 8.194], [5.515, 3.233, 7.79], [4.198, 7.471, 0.511], [1.788, 7.4, 6.988], [9.217, 6.918, 6.792], [1.926, 6.627, 10.055], [7.558, 9.336, 3.172], [0.791, 0.989, 0.249], [8.722, 1.124, 4.471], [5.616, 5.038, 3.85], [4.598, 0.373, 6.711], [9.36, 5.618, 9.82], [5.295, 1.986, 0.0], [2.671, 9.531, 4.822], [3.377, 4.852, 6.966], [6.676, 1.537, 2.5], [2.705, 4.611, 4.07], [9.253, 9.877, 7.075], [3.996, 3.062, 2.102], [8.049, 5.173, 4.386], [3.404, 10.265, 9.584]]}}, "run_times": ["melt and quench on the learned potential PET-MAD-S 1.6 (with VASP's single points, to correct its pressure), 6 runs (96 to 101 atoms): 2,776 to 7,513 s each on 4 vCPUs (AMD EPYC, Intel Xeon).", "r²SCAN+rVV10 relaxation in VASP, 6 runs (96 to 101 atoms): 193 to 809 s each on 16 vCPUs (AMD EPYC, Intel Xeon).", "r²SCAN response to a field in VASP, 4 runs (96 to 101 atoms): 848 to 1,297 s each on 16 vCPUs (AMD EPYC, Intel Xeon).", "r²SCAN+rVV10 force constants in VASP, 4 runs (96 to 101 atoms): 425 to 759 s each on 16 vCPUs (AMD EPYC, Intel Xeon).", "r²SCAN+rVV10 elastic constants in VASP, 6 runs (96 to 101 atoms): 558 to 808 s each on 16 vCPUs (AMD EPYC, Intel Xeon).", "HSE06 levels in VASP, 4 runs (96 to 101 atoms): 88 to 114 s each on 16 vCPUs (AMD EPYC, Intel Xeon).", "r²SCAN optical spectrum in VASP, 4 runs (96 to 101 atoms): 399 to 580 s each on 16 vCPUs (AMD EPYC)."]}